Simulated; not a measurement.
{"formula": "TiRu7O16", "space_group": "Immm", "property": "Bader charges", "method": {"name": "r²SCAN, with Bader's analysis of the density", "program": "our DFT code", "known_error": "In our tests on over 100 crystals, our DFT code's and VASP's mean charges of an element differed by 0.01 e in the median, and by about 0.3 e at most, in perchlorates, where our DFT code's match a calculation with all the electrons."}, "notes": ["Sites are numbered by element in the order of the structure's list, and are given only where an element's atoms differ by 0.05 e or more.", "A Bader charge is not an oxidation state: in a salt it's usually smaller, and in an alloy it also counts how the atoms share the space.", "Our own script averages the atoms' charges, and gives any maximum of the density on a bond between two like atoms of a non-metal or metalloid to those atoms.", "Electrons between the atoms, as in an electride, count as an atom's unless the density has a maximum there.", "The remaining notes are on the crystal's structure and ground state.", "Without a U, r²SCAN can turn an insulating oxide or halide with moments into a metal.", "r²SCAN can give a metal moments that are too large, or that the real one lacks, and can choose the wrong order."], "caution": "The crystal's structure or ground state is in some doubt; see the notes after the results.", "values": {"mean_charges_e": {"Ti": 2.35, "Ru": 1.9, "O": -0.98}, "charges_of_unlike_sites_e": {"O1": -1.02, "O2": -0.95, "O3": -0.95, "O4": -1.04, "O5": -0.95}, "mean_basin_volumes_Å3": {"Ti": 7.0, "Ru": 10.6, "O": 10.7}}, "structure": {"cell": {"a": 6.401, "b": 6.406, "c": 12.325}, "sites": [["Ti", "2a", 0, 0, 0], ["Ru", "2c", 0.5, 0.5, 0], ["Ru", "4i", 0, 0, 0.2483], ["Ru", "4j", 0.5, 0, 0.126], ["Ru", "4j", 0.5, 0, 0.3744], ["O", "4e", 0.3061, 0, 0], ["O", "4f", 0.1958, 0.5, 0], ["O", "8l", 0, 0.1962, 0.374], ["O", "8l", 0, 0.1973, 0.1222], ["O", "8m", 0.3018, 0, 0.2499]], "relaxed_in": "r²SCAN", "starting_structure": "an ordered model of a disordered alloy, made by putting other elements into a structure from the Materials Project or the Crystallography Open Database and relaxing it with the learned potential PET-OMat"}, "ground_state": {"method": "r²SCAN", "program": "our DFT code", "energy_above_hull_meV_per_atom": 22, "magnetic_order": "ferrimagnetic"}, "notes_on_the_results": {"notes": ["The remaining notes are on the crystal's structure and ground state.", "The ground state leaves out spin–orbit coupling, which is strong on Ru, and can change or remove the moments, and with them the order and any gap."]}, "run_times": {"this_property": ["Our DFT code, r²SCAN single point with Bader charges (24 atoms, 360 k-points, spin-polarised): 59 s on 16 vCPUs (AMD EPYC)."]}}